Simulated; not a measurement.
{"formula": "Y2O2Se", "space_group": "P6_3/mmc", "property": "elastic stiffness", "method": {"name": "r²SCAN, from the stresses under strains of about 1% with the atoms relaxed, at 0 K", "program": "dft", "known_error": "In our tests of r²SCAN on semiconductors and insulators without moments, the bulk modulus was typically 6% from the measured one (167 crystals), and the shear modulus 4%, mostly too high (57)."}, "notes": ["The constants are the independent ones, in Voigt's notation, with x along a and y in the plane of a and b.", "The first three moduli are a polycrystal's, as Hill's means of Reuss's and Voigt's bounds, and they give the sound speeds and the Debye temperature. The hydrostatic bulk modulus is a single crystal's, in the limit of zero pressure. The minimum conductivity is Cahill's estimate of what vibrations alone would carry in the same solid fully disordered, at high temperature, and isn't the crystal's.", "An elastically stable crystal can still have unstable vibrations.", "The remaining notes are on the crystal's structure and ground state.", "The gap in r²SCAN is typically 20 to 30% too narrow, by our tests."], "structure": {"cell": {"a": 3.826, "c": 13.682}, "sites": [["Y", "4f", "1/3", "2/3", 0.1039], ["O", "4f", "1/3", "2/3", 0.5629], ["Se", "2b", 0, 0, 0.25]], "relaxed_in": "r²SCAN", "starting_structure": "a calculated one from the Alexandria database"}, "values": {"bulk_modulus_GPa": 119, "shear_modulus_GPa": 64.9, "young_modulus_GPa": 165, "poisson_ratio": 0.27, "elastically_stable": true, "elastic_constants_GPa": {"C11": 197, "C12": 86.7, "C13": 71.1, "C33": 219, "C44": 72.5}, "density_g_per_cm3": 5.53, "hydrostatic_bulk_modulus_GPa": 119, "bulk_modulus_bounds_GPa": [119, 119], "shear_modulus_bounds_GPa": [64.3, 65.5], "universal_anisotropy_index": 0.09, "bulk_over_shear_modulus": 1.83, "young_moduli_along_x_y_z_GPa": [150, 150, 183], "linear_compressibilities_along_x_y_z_per_TPa": [2.85, 2.85, 2.72], "longitudinal_sound_speed_km_per_s": 6.1, "transverse_sound_speed_km_per_s": 3.43, "mean_sound_speed_km_per_s": 3.81, "debye_temperature_K": 439, "minimum_lattice_thermal_conductivity_W_per_m_K": 1.1}, "ground_state": {"method": "r²SCAN", "program": "dft", "energy_above_hull_meV_per_atom": 0, "magnetic_order": "none"}, "run_times": {"this_property": ["r²SCAN relaxation in a fixed cell for the elastic constants, 2 runs (10 atoms, 192 k-points, 5 steps): 11 to 13 s each on 4 vCPUs (AMD EPYC).", "r²SCAN relaxation in a fixed cell for the elastic constants, 2 runs (10 atoms, 192 k-points, 4 steps): 9 to 13 s each on 16 vCPUs (AMD EPYC).", "Together these used 7.5 vCPU-minutes."]}}